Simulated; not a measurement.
{"formula": "BeTe", "space_group": "R-3m", "property": "refractive index and optical absorption", "method": {"name": "r²SCAN with spin–orbit coupling, by independent particles, with the shift that would give HSE06's gap without the coupling, and without excitons, local fields or phonons", "program": "dft", "known_error": "In our tests it missed 15 measured gaps of compounds of Tl, Pb or Bi by 0.4 eV on average, mostly too low, and eight refractive indices were 4% too high."}, "notes": ["Each transition is smeared by 0.1 eV, which limits how well an onset is placed.", "Local fields would lower the index and the absorption most for light polarised perpendicular to its layers. In our tests on four layered semiconductors, that index less the one within the layers was 0.2 to 0.6 too high, so a large birefringence may be half the real one, and a small one many times too small or of the wrong sign.", "The onsets share the error of HSE06's gap. In our tests on 150 semiconductors to which it gave 1 to 4 eV, HSE06 missed the measured gap by 0.3 eV on average, and was up to about 1 eV too narrow in ionic ones.", "The remaining notes are on the crystal's structure and ground state.", "The gap in r²SCAN+rVV10 is typically 20 to 30% too narrow, by our tests.", "With spin–orbit coupling a gap in r²SCAN+rVV10 is usually too narrow, so it needn't be nearer the real one than the gap without."], "caution": "Some of these results are doubtful; see the notes after them.", "values": {"refractive_index_at_long_wavelengths": 2.47, "electronic_permittivity": 6.12, "refractive_index_at_589_nm": 2.61, "refractive_index_at_589_nm_by_polarisation": {"across c": 2.64, "along c": 2.56}, "birefringence_at_long_wavelengths": 0.067, "birefringence_at_589_nm": 0.084, "abbe_number": null, "onset_of_direct_absorption_at_1_per_μm_eV": 3.71, "onset_above_band_gap_eV": 1.38, "onset_of_direct_absorption_at_10_per_μm_eV": 4.35, "direct_absorption_at_589_nm_per_μm": 0, "efficiency_of_an_ideal_solar_cell_0.5_μm_thick_by_direct_absorption_percent": 0.6}, "measured": ["Measured on BeTe (F-43m): electronic permittivity 6.9.", "Measured on BeTe (F-43m): refractive index 2.65 (at 589 nm)."], "structure": {"cell": {"a": 3.949, "c": 22.663}, "sites": [["Be", "6c", 0, 0, 0.2024], ["Te", "6c", 0, 0, 0.0913]], "relaxed_in": "r²SCAN+rVV10", "starting_structure": "a calculated one from the Alexandria database"}, "ground_state": {"method": "r²SCAN+rVV10", "program": "dft", "energy_above_hull_meV_per_atom": 127, "magnetic_order": "none"}, "notes_on_the_results": {"notes": ["Every transition is moved up by 0.35 eV, which without the coupling would make the least direct gap 3.42 eV, as in HSE06. The coupling narrows r²SCAN's least direct gap by 0.30 eV, to 2.76 eV, which the shift makes 3.11 eV. It narrows r²SCAN's band gap by 0.31 eV, and the same change turns the 2.64 eV in HSE06 into 2.33 eV.", "Direct absorption that is under 1 per μm, but can still matter in a thick piece, begins at the least direct gap of 3.11 eV.", "The polarisations' onsets lie close together: their spread, from where one reaches 1 per μm to where all do, is 0.05 eV.", "Up to 10 eV, the mean ε₂, smoothed by 0.1 eV, has a peak of 21 at 5.6 eV.", "The mean index rises by 0.1079 from 656 to 486 nm, for an Abbe number of 14.9, which doesn't count, since with phonons the crystal would absorb some of that light across its indirect gap.", "Sunlight (AM1.5G) offers 8.5 mA/cm² above the band gap of 2.33 eV, of which a film 500 nm thick on a mirror, with no reflection at its front, absorbs 0.3 by direct transitions. With only the radiative loss of a perfect absorber with that gap, a film's efficiency would be 0.6%. With so indirect a gap a real film also absorbs with a phonon's help, as silicon does, and could be far more efficient.", "Without the coupling, by the same functional and shift, absorption would reach 1 per μm at 3.93 eV, which is 1.29 eV above its band gap of 2.64 eV; the spread between polarisations would be 0.48 eV; the index at 589 nm would be 2.61; the Abbe number would be 15.3; a film's efficiency would be 0.3%.", "The remaining notes are on the crystal's structure and ground state.", "The crystal's relaxation began in space group P-3m1 with 12 atoms in the primitive cell, and ended within 0.03 Å of the higher symmetry of space group R-3m.", "The crystal lies 127 meV per atom above another structure of this formula, one from the Materials Project in space group F-43m."]}, "run_times": {"this_property": ["r²SCAN single point, 2 runs (4 atoms): 5 s (100 k-points) and 8 s (400 k-points) on 4 vCPUs (AMD EPYC).", "r²SCAN single point with band energies, 2 runs (4 atoms, 100 k-points): 5 s (bands at 46 k-points) and 6 s (bands at 80 k-points) on 4 vCPUs (AMD EPYC).", "HSE06 single point with band energies (4 atoms, 100 k-points, bands at 3 k-points): 9 s on 16 vCPUs (AMD EPYC).", "r²SCAN+SOC single point with band energies (4 atoms, 100 k-points, with a search for the band edges over many further k-points): 6 s on 16 vCPUs (AMD EPYC).", "r²SCAN+SOC single point with independent-particle optics (4 atoms, 200 k-points, 43,200-point k-mesh for the optics, 40 empty bands): 8.6 min on 32 vCPUs (AMD EPYC).", "r²SCAN single point with independent-particle optics (4 atoms, 200 k-points, 43,200-point k-mesh for the optics, 20 empty bands): 1.7 min on 16 vCPUs (AMD EPYC).", "r²SCAN single point with independent-particle optics (4 atoms, 200 k-points, 20 empty bands, k·p interpolation between the k-points): 20 s on 4 vCPUs (AMD EPYC).", "Together these used 5.1 vCPU-hours."]}}